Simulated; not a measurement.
{"formula": "LaNi2Zn5", "space_group": "Immm", "property": "Bader charges", "method": {"name": "r²SCAN, with Bader's analysis of the density", "program": "our DFT code", "known_error": "In our tests on over 100 crystals, our DFT code's and VASP's mean charges of an element differed by 0.01 e in the median, and by about 0.3 e at most, in perchlorates, where our DFT code's match a calculation with all the electrons."}, "notes": ["A Bader charge is not an oxidation state: in a salt it's usually smaller, and in an alloy it also counts how the atoms share the space.", "Our own script averages the atoms' charges, and gives any maximum of the density on a bond between two like atoms of a non-metal or metalloid to those atoms.", "Electrons between the atoms, as in an electride, count as an atom's unless the density has a maximum there."], "structure": {"cell": {"a": 3.895, "b": 7.152, "c": 9.329}, "sites": [["La", "2a", 0, 0, 0], ["Ni", "4j", 0.5, 0, 0.2455], ["Zn", "2d", 0.5, 0, 0.5], ["Zn", "8l", 0, 0.1815, 0.3427]], "relaxed_in": "r²SCAN", "starting_structure": "a calculated one from the Alexandria database"}, "values": {"mean_charges_e": {"La": 1.46, "Ni": -0.65, "Zn": -0.03}, "mean_basin_volumes_Å3": {"La": 22.0, "Ni": 15.2, "Zn": 15.5}}, "ground_state": {"method": "r²SCAN", "program": "our DFT code", "energy_above_hull_meV_per_atom": 54, "magnetic_order": "none"}, "run_times": {"this_property": ["Our DFT code, r²SCAN single point with Bader charges (8 atoms, 800 k-points): 47 s on 4 vCPUs (AMD EPYC)."]}}